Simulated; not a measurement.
{"title": "NH₃(g) + H* → NH₂* + H₂(g), at a surface In atom on InN(10-10)", "sort": "exchange with a surface group", "process": "epitaxy on InN from the vapour, or its doping, pretreatment or contamination", "equation": "NH₃(g) + H* → NH₂* + H₂(g)", "surface": "InN(10-10): the unreconstructed m-plane. It is clean but for the reacting site. The site is two bonded surface atoms (In and N), which each bear H. The step takes place at the first of those two atoms. In the equation, * marks a group on the surface.", "molecules": ["ammonia"], "series": [{"series": "exchange with a surface group, as the crystal changes (reaction: NH₃(g) + H* → NH₂* + H₂(g); face: (10-10); cover of the other sites: none; other atom's group: H)", "what_changes": "the crystal", "here": "InN, at a surface In atom"}, {"series": "exchange with a surface group, as the reaction changes (crystal: InN; face: (10-10); cover of the other sites: none; other atom's group: H; at a surface In atom)", "what_changes": "the reaction", "here": "NH₃(g) + H* → NH₂* + H₂(g)"}, {"series": "exchange with a surface group, as the face changes (reaction: NH₃(g) + H* → NH₂* + H₂(g); crystal: InN; cover of the other sites: none; other atom's group: H; at a surface In atom)", "what_changes": "the face", "here": "(10-10)"}], "method": {"slab": "The slab has 6 atomic layers, and was built at the bulk's r²SCAN+rVV10 lattice constants. Its lowest two layers are held, as is the underside's ending of H. The top's reconstruction and cover were chosen, and weren't tested against others. For this record DFT relaxed all but the 48 held atoms of the slab's 114 (In₄₈N₄₈H₁₈), in a periodic cell of 14.15 by 11.41 Å at 90° (1.61 nm²) that is 25 Å high.", "dft": "Plane-wave PAW DFT in our DFT code, with a cutoff of 510 eV (around which the plane waves fade out), a 2×2 mesh of k-points shifted from Γ by 0.5 and 0.5 of a step, Gaussian smearing of 0.02 eV and a dipole correction. Each gas is one molecule in a box, at the same cutoff. Structures were converged on r²SCAN+rVV10's own forces, to 0.03 eV/Å unless a doubt says otherwise, by our optimiser, in which a learned potential only chooses the next point. Each energy is then a single point with a search for lower electronic states, magnetic ones included. The values in HSE06-D3(BJ), rev-vdW-DF2 and RPBE are such single points on r²SCAN+rVV10's structures, and not those methods' own minima or saddles. RPBE has no dispersion term, so can put a state that dispersion binds, as it does a large adsorbed molecule, far too high.", "search": "Paths were searched with the potential PET-MAD (PET-MAD-S 1.6, learned from r²SCAN without spin), with D3(BJ) added. From 1 choice of reacting atoms it relaxed 112 poses with the bonds half made, tried to climb from 22 of them to saddles, and drove the bonds from 10 other starts, and found 21 paths, repeats included. 2 of the lowest paths were then tried in DFT. The record gives one that runs downhill from the gas if there is one, and otherwise the lowest, preferring those without side reactions. Each saddle has a negative curvature in DFT, and was followed down on both sides. A lower path, or another reaction altogether, may exist. Any barrier between the gas and the path's start wasn't searched for in DFT.", "zero_point_terms": "They are harmonic, from the vibrations of 10 atoms at and around the reacting bonds, with all the others held. Each is for r²SCAN+rVV10's own states, and needn't suit a method whose value is between others.", "warnings": "The optimiser's points go through the program's interface for dynamics, which can warn of a trajectory's energy whenever the search jumps to an unrelated structure. A real change of electronic state at a given structure shows against its single point, and is then listed as a doubt."}, "known_errors": ["This sort of step hasn't been checked against measurements. Where 17 of our saddles' energies from the gas were set against experiments, mostly for small molecules on silicon and metals, r²SCAN+rVV10 was off by 0.38 eV on average (70% of their mean size), and too low in 16. On the same structures the error was 0.30 eV (55%) in rev-vdW-DF2, 0.28 eV (51%) in RPBE.", "In 94 random steps of this kind, a second search with two to four times the tries found a path more than 0.1 eV lower, or one with no barrier, in 6, where barriers averaged 1.0 eV. Six slower ones hadn't ended, and neither search can find a mechanism that wasn't among its routes.", "On our structures, mostly of non-metals, VASP's single points repeated 133 of r²SCAN+rVV10's barriers to 0.008 eV on average (1% of their mean size), and 159 reaction energies to 0.012 eV (1%). A finer k-mesh moved such values by under 0.01 eV on average (under 1%), and by 0.17 eV at most.", "Energies are electronic ones, extrapolated to no smearing, with no zero-point, thermal or entropy terms and no spin–orbit coupling. They hold for this slab and coverage, and the slab's size wasn't varied for this case."], "doubts": ["Some of these results are doubtful; see the notes after them."], "reacting_bonds": {"site_and_mechanism": "the molecule's H atom bonds to the surface group's H atom, and the rest of the molecule stays on the surface", "bonds_to_form": ["H116–H113"], "bonds_to_break": ["N115–H116", "In2–H113"], "pairs_that_the_search_drew_together": ["N115–In2"]}, "outcome": "One saddle was found on the path.", "values": [{"quantity": "barrier", "definition": "The energy of the saddle less that of the path's start.", "eV": {"r²SCAN+rVV10": 1.71, "HSE06-D3(BJ)": 1.81, "rev-vdW-DF2": 1.62, "RPBE": 1.54}, "agreement": "The slab's 3 methods with dispersion span 0.19 eV, or 11% of r²SCAN+rVV10's value.", "zero_point_term_to_add_eV": {"r²SCAN+rVV10": -0.13}}, {"quantity": "saddle's energy from the gas", "definition": "The energy of the saddle less that of the reactants apart. It's negative where the saddle lies below the gas's level.", "eV": {"r²SCAN+rVV10": 0.17, "HSE06-D3(BJ)": 0.28, "rev-vdW-DF2": 0.23, "RPBE": 0.6}, "agreement": "The slab's 3 methods with dispersion agree on the sign, and span 0.11 eV, or 65% of r²SCAN+rVV10's value. RPBE, without dispersion, has the same sign as r²SCAN+rVV10.", "zero_point_term_to_add_eV": {"r²SCAN+rVV10": -0.03}}, {"quantity": "reverse barrier", "definition": "The energy of the saddle less that of the path's end.", "eV": {"r²SCAN+rVV10": 0.64, "HSE06-D3(BJ)": 0.59, "rev-vdW-DF2": 0.64, "RPBE": 0.61}, "agreement": "The slab's 3 methods with dispersion span 0.05 eV, or 8% of r²SCAN+rVV10's value.", "zero_point_term_to_add_eV": {"r²SCAN+rVV10": -0.01}}, {"quantity": "adsorption energy", "definition": "The energy of the path's start less that of the reactants apart. It's negative where the gas binds, before it reacts. Only places near the reacting sites were searched.", "eV": {"r²SCAN+rVV10": -1.54, "HSE06-D3(BJ)": -1.53, "rev-vdW-DF2": -1.39, "RPBE": -0.94}, "agreement": "The slab's 3 methods with dispersion agree on the sign, and span 0.15 eV, or 10% of r²SCAN+rVV10's value. RPBE, without dispersion, has the same sign as r²SCAN+rVV10.", "zero_point_term_to_add_eV": {"r²SCAN+rVV10": 0.1}}, {"quantity": "reaction energy", "definition": "The energy of the products apart less that of the reactants apart. It's negative where the step releases energy. The surface after was relaxed from this path's end, and may not be in its lowest form.", "eV": {"r²SCAN+rVV10": -0.33, "HSE06-D3(BJ)": -0.14, "rev-vdW-DF2": -0.32, "RPBE": -0.06}, "agreement": "The slab's 3 methods with dispersion agree on the sign, and span 0.19 eV, or 58% of r²SCAN+rVV10's value. RPBE, without dispersion, has the same sign as r²SCAN+rVV10.", "zero_point_term_to_add_eV": {"r²SCAN+rVV10": -0.12}}, {"quantity": "reaction energy before anything leaves", "definition": "The energy of the path's end less that of the reactants apart.", "eV": {"r²SCAN+rVV10": -0.47, "HSE06-D3(BJ)": -0.31, "rev-vdW-DF2": -0.41, "RPBE": -0.01}, "agreement": "The slab's 3 methods with dispersion agree on the sign, and span 0.16 eV, or 34% of r²SCAN+rVV10's value.", "zero_point_term_to_add_eV": {"r²SCAN+rVV10": -0.02}}, {"quantity": "desorption energy of what leaves", "definition": "The energy of the products apart less that of the path's end. It includes the surface's relaxation afterwards, and no barrier to it was searched for.", "eV": {"r²SCAN+rVV10": 0.14, "HSE06-D3(BJ)": 0.17, "rev-vdW-DF2": 0.09, "RPBE": -0.05}, "agreement": "The slab's 3 methods with dispersion agree on the sign, and span 0.08 eV, or 57% of r²SCAN+rVV10's value. RPBE, without dispersion, has the opposite sign to r²SCAN+rVV10.", "zero_point_term_to_add_eV": {"r²SCAN+rVV10": -0.09}}], "rate_constants": {"about": "log₁₀ of rates in s⁻¹ over one saddle at one site, by harmonic transition-state theory. Each takes its method's energies, and r²SCAN+rVV10's quantum vibrations of the atoms that the zero-point terms cover, with those under 50 cm⁻¹ raised to that. The spread is that of the methods with dispersion. It isn't the whole error, since tunnelling, other paths, anharmonic motion and the other atoms' entropy are left out. None is given where a barrier is too low for the theory, or from a molecule that the method binds by under 3kT. They haven't been checked against measurements, and aren't rates of growth or etching.", "tables": [{"of": "From the gas over the saddle. It's for a free site and an ideal gas at 1 Torr, and holds while adsorbed molecules mostly desorb again. None is given where they would mostly fill the site.", "rates": [{"celsius": 400, "log10_per_second": {"r²SCAN+rVV10": null, "HSE06-D3(BJ)": null, "rev-vdW-DF2": 1.2, "RPBE": -1.6}}, {"celsius": 550, "log10_per_second": {"r²SCAN+rVV10": 1.9, "HSE06-D3(BJ)": 1.3, "rev-vdW-DF2": 1.6, "RPBE": -0.7}, "spread_in_decades": 0.6}, {"celsius": 700, "log10_per_second": {"r²SCAN+rVV10": 2.2, "HSE06-D3(BJ)": 1.6, "rev-vdW-DF2": 1.9, "RPBE": -0.1}, "spread_in_decades": 0.6}]}, {"of": "From the path's start over the saddle. The molecule can desorb instead, so this doesn't rank gases by how readily they react.", "rates": [{"celsius": 400, "log10_per_second": {"r²SCAN+rVV10": 1.5, "HSE06-D3(BJ)": 0.8, "rev-vdW-DF2": 2.2, "RPBE": 2.8}, "spread_in_decades": 1.4}, {"celsius": 550, "log10_per_second": {"r²SCAN+rVV10": 3.8, "HSE06-D3(BJ)": 3.2, "rev-vdW-DF2": 4.3, "RPBE": 4.8}, "spread_in_decades": 1.1}, {"celsius": 700, "log10_per_second": {"r²SCAN+rVV10": 5.4, "HSE06-D3(BJ)": 4.8, "rev-vdW-DF2": 5.8, "RPBE": 6.2}, "spread_in_decades": 1.0}]}]}, "states": {"about": "All of these are r²SCAN+rVV10's, unless a key names another method. An atom's number is its place in the cell, and a bonded neighbour is any atom within about 1.3 times the sum of the covalent radii, which at a saddle can be a mere contact. Energies count from the surface before the step, with any arriving gas far away. An imaginary wavenumber is from DFT's curvature along a direction that the optimiser's model gave, so its size is a lower limit. Stiff vibrations are the harmonic ones above 1300 cm⁻¹, of the atoms around the reacting bonds alone. A slab's gap and edges are those of the whole thin slab at its k-points, surface states and underside included, so they aren't the material's own. Those points omit Γ, so they can overstate even the slab's gap, and serve only to compare states. Where a molecule has no bound empty level, its LUMO is a state of its box. The dipole is the whole cell's, and is positive where its positive end is on top.", "in_order": [{"state": "the surface before the step", "is": "a minimum", "lengths_Å": {"In2–H113": 1.73}, "stiff_vibrations_per_cm": [1780, 3432], "bonded_neighbours_Å": {"In2": "H113 1.73, N23 2.18, N22 2.18, N6 2.20", "H113": "In2 1.73"}, "bader_charges_e": {"In2": 1.43, "H113": -0.35}, "gap_eV": {"r²SCAN+rVV10": 1.22, "HSE06-D3(BJ)": 1.85}, "band_edges_from_the_vacuum_eV": {"r²SCAN+rVV10": {"highest_filled": -5.43, "lowest_empty": -4.21}, "HSE06-D3(BJ)": {"highest_filled": -5.78, "lowest_empty": -3.93}}, "dipole_e_Å": 0.49}, {"state": "the arriving gas", "is": "a molecule of NH₃", "lengths_Å": {"N115–H116": 1.01}, "stiff_vibrations_per_cm": [1670, 1671, 3473, 3592, 3595], "bonded_neighbours_Å": {"N115": "H116 1.01, H117 1.01, H118 1.01", "H116": "N115 1.01"}, "bader_charges_e": {"N115": -1.05, "H116": 0.35}, "homo_lumo_gap_eV": {"r²SCAN+rVV10": 6.23, "HSE06-D3(BJ)": 6.76}}, {"state": "the path's start", "is": "a minimum", "energy_eV": -1.54, "lengths_Å": {"H116–H113": 2.45, "N115–H116": 1.02, "In2–H113": 1.74, "N115–In2": 3.91}, "stiff_vibrations_per_cm": [1620, 1669, 1713, 2829, 3433, 3466, 3563], "bonded_neighbours_Å": {"In2": "H113 1.74, N23 2.17, N22 2.17, N6 2.19", "H113": "In2 1.74", "N115": "H117 1.01, H116 1.02, H118 1.05, In3 2.28", "H116": "N115 1.02"}, "bader_charges_e": {"In2": 1.44, "H113": -0.38, "N115": -1.19, "H116": 0.41, "sum over the atoms from the gas": 0.09}, "gap_eV": {"r²SCAN+rVV10": 1.23, "HSE06-D3(BJ)": 1.86}, "dipole_e_Å": 0.91, "other_bonds_since_the_reactants": "In3–N115 formed"}, {"state": "the saddle", "is": "a saddle", "energy_eV": 0.17, "lengths_Å": {"H116–H113": 0.77, "N115–H116": 2.19, "In2–H113": 2.34, "N115–In2": 3.27}, "angles_deg": {"N115–H116–H113": 173, "In2–H113–H116": 80}, "imaginary_wavenumber_per_cm": 169, "stiff_vibrations_per_cm": [1544, 3432, 3447, 3536, 3827], "bonded_neighbours_Å": {"In2": "N23 2.07, N22 2.12, N6 2.13", "H113": "H116 0.77", "N115": "H117 1.02, H118 1.02, In3 2.11", "H116": "H113 0.77"}, "bader_charges_e": {"In2": 1.57, "H113": -0.1, "N115": -1.25, "H116": 0.1}, "gap_eV": {"r²SCAN+rVV10": 1.03, "HSE06-D3(BJ)": 1.65}, "dipole_e_Å": 0.74, "other_bonds_since_the_reactants": "In3–N115 formed"}, {"state": "the path's end", "is": "a minimum", "energy_eV": -0.47, "lengths_Å": {"H116–H113": 0.76, "N115–H116": 5.28, "In2–H113": 4.37, "N115–In2": 2.24}, "stiff_vibrations_per_cm": [1543, 3435, 3438, 3537, 4119], "bonded_neighbours_Å": {"In2": "N23 2.13, N22 2.16, N6 2.17, N115 2.24", "H113": "H116 0.76", "N115": "H117 1.02, H118 1.02, In2 2.24, In3 2.32", "H116": "H113 0.76"}, "bader_charges_e": {"In2": 1.59, "H113": 0.07, "N115": -1.24, "H116": -0.08}, "gap_eV": {"r²SCAN+rVV10": 1.15, "HSE06-D3(BJ)": 1.78}, "dipole_e_Å": 0.91, "other_bonds_since_the_reactants": "In3–N115 formed"}, {"state": "the surface after the step", "is": "a minimum", "lengths_Å": {"N115–In2": 2.23}, "stiff_vibrations_per_cm": [1543, 3436, 3439, 3538], "bonded_neighbours_Å": {"In2": "N23 2.13, N22 2.16, N6 2.17, N115 2.23", "N115": "H117 1.02, H118 1.02, In2 2.23, In3 2.33"}, "bader_charges_e": {"In2": 1.59, "N115": -1.24}, "gap_eV": {"r²SCAN+rVV10": 1.12, "HSE06-D3(BJ)": 1.75}, "band_edges_from_the_vacuum_eV": {"r²SCAN+rVV10": {"highest_filled": -4.96, "lowest_empty": -3.83}, "HSE06-D3(BJ)": {"highest_filled": -5.3, "lowest_empty": -3.55}}, "dipole_e_Å": 0.87, "other_bonds_since_the_reactants": "In3–N115 formed"}, {"state": "the leaving gas", "is": "a molecule of H₂", "lengths_Å": {"H116–H113": 0.74}, "stiff_vibrations_per_cm": [4429], "bonded_neighbours_Å": {"H113": "H116 0.74", "H116": "H113 0.74"}, "bader_charges_e": {"H113": 0.0, "H116": 0.0}, "homo_lumo_gap_eV": {"r²SCAN+rVV10": 10.91, "HSE06-D3(BJ)": 11.49}}]}, "structures": {"about": "Positions in Å of the reacting groups and the atoms that hold them, with the vacuum along +z. The slab is periodic in its plane, so two bonded atoms may be printed a cell apart. The minima and saddles are r²SCAN+rVV10's.", "the path's start": "In2 5.33 2.77 14.94; In3 8.82 2.93 14.74; N6 5.31 4.95 14.74; N22 3.58 2.16 13.80; N23 7.05 2.16 13.78; H113 5.43 2.36 16.63; N115 8.67 1.60 16.58; H116 7.75 1.68 17.00; H117 9.37 1.72 17.30; H118 8.76 0.63 16.17", "the saddle": "In2 5.38 2.79 14.63; In3 8.80 2.92 14.92; N6 5.32 4.92 14.77; N22 3.55 2.14 13.80; N23 7.12 2.14 13.70; H113 4.92 2.18 16.84; N115 7.87 2.16 16.65; H116 5.69 2.17 16.86; H117 8.21 2.58 17.51; H118 8.06 1.16 16.74", "the path's end": "In2 5.46 2.77 14.79; In3 8.68 2.91 14.80; N6 5.32 4.93 14.76; N22 3.61 2.16 13.87; N23 7.09 2.11 13.59; H113 1.83 1.04 16.50; N115 7.02 2.49 16.37; H116 1.83 1.67 16.92; H117 7.01 3.08 17.19; H118 7.03 1.53 16.71"}, "notes_on_the_results": {"doubts": ["Another proposed path, which might be lower, came to nothing in DFT. The path has a hump, at which no saddle was found."]}, "run_times": ["relaxations with the learned potential PET-MAD and D3(BJ) (114 atoms): 34 s on 8 vCPUs (AMD EPYC).", "search for the step's paths with the learned potential PET-MAD and D3(BJ) (118 atoms): 3,837 s on 16 vCPUs (AMD EPYC).", "r²SCAN+rVV10 relaxation in our DFT code, with the learned potential PET-MAD choosing the steps, 3 runs (114 to 118 atoms): 105 to 178 s each on 16 vCPUs (Intel Xeon).", "r²SCAN+rVV10 single point in our DFT code, with a search for lower electronic states, 6 runs (114 to 118 atoms): 142 to 411 s each on 16 vCPUs (AMD EPYC, AMD EPYC 9755, Intel Xeon, Intel Xeon 6975P-C).", "r²SCAN+rVV10 relaxation of a molecule in our DFT code, with the learned potential PET-MAD choosing the steps, 2 runs (2 to 4 atoms): 12 to 17 s each on 8 vCPUs (AMD EPYC, Intel Xeon).", "r²SCAN+rVV10 single point of a molecule in our DFT code, with a search for lower electronic states, 2 runs (2 to 4 atoms): 13 to 25 s each on 8 vCPUs (AMD EPYC, AMD EPYC 9755).", "r²SCAN+rVV10 search for saddles and their ends in our DFT code, with the learned potential PET-MAD choosing the steps (118 atoms): 7,048 s on 16 vCPUs (Intel Xeon).", "rev-vdW-DF2 single point of a molecule in our DFT code, with a search for lower electronic states, 2 runs (2 to 4 atoms): 10 to 12 s each on 8 vCPUs (AMD EPYC, AMD EPYC 9755).", "RPBE single point of a molecule in our DFT code, with a search for lower electronic states, 2 runs (2 to 4 atoms): 6 to 9 s each on 8 vCPUs (AMD EPYC, Intel Xeon).", "HSE06-D3(BJ) single point of a molecule in our DFT code, with a search for lower electronic states, 2 runs (2 to 4 atoms): 10 to 11 s each on 8 vCPUs (AMD EPYC, AMD EPYC 9755).", "rev-vdW-DF2 single point in our DFT code, with a search for lower electronic states (114 atoms): 134 s on 16 vCPUs (AMD EPYC).", "RPBE single point in our DFT code, with a search for lower electronic states (114 atoms): 88 s on 16 vCPUs (AMD EPYC).", "HSE06-D3(BJ) single point in our DFT code, with a search for lower electronic states (114 atoms): 1,051 s on 16 vCPUs (AMD EPYC).", "rev-vdW-DF2 single points on 4 structures in our DFT code, with a search for lower electronic states (118 atoms): 933 s on 16 vCPUs (AMD EPYC 9755).", "RPBE single points on 4 structures in our DFT code, with a search for lower electronic states (118 atoms): 811 s on 16 vCPUs (Intel Xeon).", "HSE06-D3(BJ) single points on 4 structures in our DFT code, with a search for lower electronic states (118 atoms): 103 s on one H100.", "r²SCAN+rVV10 force constants by finite differences in our DFT code, 5 runs (114 to 118 atoms): 1,089 to 1,998 s each on 16 vCPUs (AMD EPYC 9755, Intel Xeon 6975P-C).", "r²SCAN+rVV10 force constants by finite differences in our DFT code, 2 runs (2 to 4 atoms): 25 to 40 s each on 8 vCPUs (AMD EPYC, AMD EPYC 9755)."]}